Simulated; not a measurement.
{"formula": "BaPdPt2Si2", "space_group": "P-3m1", "property": "band gap", "method": {"name": "HSE06, without phonons or spin–orbit coupling", "program": "dft", "known_error": "In our tests HSE06 closed several narrow gaps, of up to 0.3 eV, and an optical one of 0.75 eV. A zero can also be false where the real crystal has a lower symmetry."}, "values": {"band_gap_eV": 0.0, "band_gap_with_spin_orbit_eV": null}, "structure": {"cell": {"a": 4.211, "c": 7.69}, "sites": [["Ba", "1a", 0, 0, 0], ["Pd", "1b", 0, 0, 0.5], ["Pt", "2d", "1/3", "2/3", 0.3244], ["Si", "2d", "1/3", "2/3", 0.6606]], "relaxed_in": "r²SCAN", "starting_structure": "a calculated one from the Alexandria database"}, "ground_state": {"method": "r²SCAN", "program": "dft", "energy_above_hull_meV_per_atom": 71, "band_gap_eV": 0.0, "band_gap_with_spin_orbit_eV": 0.0, "magnetic_order": "none"}, "notes_on_the_results": {"notes": ["HSE06 with spin–orbit coupling wasn't run, since so plain a metal would have no gap with it either."]}, "run_times": {"this_property": ["HSE06 single point with band energies (6 atoms, 196 k-points, bands at 6 k-points): 27 s on 16 vCPUs (AMD EPYC)."]}}